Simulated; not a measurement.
{"material": "Pb(111) on MgF₂(110) (rutile structure)", "family": "metal films on oxides and halides", "design": {"metal": "Pb(111)", "substrate": "MgF2(110)"}, "interface": "Pb(111) on MgF₂(110) (rutile structure)", "metal_structure": "fcc", "model": "A clean film on a clean face, at 0 K. It is strained to a common cell with at least six of its atoms to a layer, and never to a smaller one or a multiple of that, even where the two lattices match, so it usually meets the face at many different sites. The work of adhesion is the work to part them, or twice the metal's surface energy if that is less. The contact angle follows from it by the Young–Dupré equation.", "method": "r²SCAN+rVV10 with PAW at 450 eV, in the DFT code. The learned potential PET-MAD searched for the face's reconstruction and the film's placing, and DFT relaxed the lowest that it found, with the ceramic's lower half held and the film's outer layers rigid. There is no dipole correction. Each material's crystal and surface energy, and an insulator's band edges, were calculated once beforehand, and aren't among this design's timed runs.", "check_against_measurements": {"summary": "The work of adhesion was compared with published wetting, mostly read at second hand (Harding 1970, Ogino 1973, Li 1992, Gladkikh 2015, and others). Nearly all is of liquid drops, whose works were divided by 0.78, the median ratio of the liquids' measured tensions to the calculated surface energies. On 46 pairs, changes were 0.73 J/m² off, against 0.84 for predicting none, but changes of substrate alone were no better than predicting none, and Fe, Co and Ni on silica came out about 1 J/m² too low. So the least change is supported only for a change of metal. A single contact angle, fitted to all pairs, does better, at 0.60. Pairs that reacted in the laboratory were left out, though some are allowed here, such as Ti on MgO. The angle was not scored, and the height and the barrier are unchecked. Three pairs that were found later, on Y₂O₃ and BaTiO₃, were missed by 0.4 to 0.6 J/m², and leave those figures nearly as they are. Only 16 of the listed crystals were compared, so the rest are unchecked, as are films of Sb, Bi and compounds.", "properties": {"work of adhesion": {"bar": "missed, with an error in a change of 0.73 J/m² where at most 0.45 was allowed, and 73% of signs right where 80% were needed", "least_change_taken_as_resolved": "0.8 J/m²"}}, "failed": {"a work of adhesion's change between two substrates": "an error in a change of 0.68 J/m², against a bar of 0.45 and 0.60 for predicting no change"}}, "known_limit": "The work to part is the strained film's, while the metal's surface energy is the unstrained one. The contact angle, the cap on the work of adhesion and any interface energy therefore mix the two, and may be biased where the strain changes the film's area by over 5%, as it does in this cell. The size of that bias wasn't calculated.", "work_of_adhesion_J_per_m2": 0.33, "work_to_part_J_per_m2": 0.33, "work_to_part_before_sides_relax_J_per_m2": 0.35, "work_to_part_by_PET_MAD_J_per_m2": 0.16, "given_back_as_sides_relax_J_per_m2": {"film": 0.0, "ceramic": 0.02}, "contact_angle_degrees": 107, "metal_surface_energy_J_per_m2": 0.47, "ceramic_surface_energy_mean_of_both_faces_J_per_m2": 0.91, "first_layer_above_highest_ceramic_atom_angstrom": 2.6, "first_layer_to_nearest_ceramic_atom": {"Pb–F": {"least_angstrom": 2.71, "mean_angstrom": 3.22, "film_atoms": 7, "film_atoms_near_the_least": 3, "near_means_within_angstrom": 0.35}, "Pb–Mg": {"least_angstrom": 3.9, "mean_angstrom": 4.03, "film_atoms": 7, "film_atoms_near_the_least": 7, "near_means_within_angstrom": 0.35}}, "in_the_top_angstrom_of_a_cell_of_the_bare_face": "1 F", "area_angstrom2": 79.1, "film_principal_strains": [0.0622, 0.0015], "angle_as_laid_between_film_shortest_in_plane_bond_and_face_shortest_repeat_degrees": 31.5, "k_mesh": [4, 2, 1], "electron_barrier_with_HSE06_edges_eV": 2.28, "ceramic_HSE06_gap_on_its_mesh_eV": 9.54, "barrier_range_over_the_middle_atoms_eV": 1.17, "barrier_definition": "The bulk's HSE06 conduction edge, lined up on the electrostatic potential at the slab's middle atoms, less the slab's r²SCAN+rVV10 Fermi level. The range is the span of those atoms' line-ups. That span is between single sites of a thin, relaxed slab, and isn't the mean's error. In 173 test designs the innermost atoms alone moved the mean by at most about 0.25 eV.", "bulk_HSE06_and_r2SCAN_edges_seconds_on_16_CPUs": 7, "structure_relaxed_by_PET_MAD": {"cell_angstrom": [[0.0, -6.076, 0.0], [13.023, -3.038, 0.0], [0.0, 0.0, 31.414]], "elements": ["F", "F", "F", "F", "Mg", "Mg", "Mg", "Mg", "Mg", "Mg", "Mg", "Mg", "F", "F", "F", "F", "F", "F", "F", "F", "F", "F", "F", "F", "F", "F", "F", "F", "Mg", "Mg", "Mg", "Mg", "Mg", "Mg", "Mg", "Mg", "F", "F", "F", "F", "F", "F", "F", "F", "F", "F", "F", "F", "F", "F", "F", "F", "Mg", "Mg", "Mg", "Mg", "Mg", "Mg", "Mg", "Mg", "F", "F", "F", "F", "F", "F", "F", "F", "F", "F", "F", "F", "Pb", "Pb", "Pb", "Pb", "Pb", "Pb", "Pb", "Pb", "Pb", "Pb", "Pb", "Pb", "Pb", "Pb", "Pb", "Pb", "Pb", "Pb", "Pb", "Pb", "Pb", "Pb", "Pb", "Pb", "Pb", "Pb", "Pb", "Pb"], "positions_angstrom": [[3.257, -6.081, 5.5], [3.257, -3.042, 5.5], [9.768, -6.081, 5.5], [9.768, -3.042, 5.5], [3.258, -4.561, 6.635], [3.258, -1.523, 6.635], [9.77, -4.561, 6.635], [9.77, -7.6, 6.635], [6.514, -6.079, 6.85], [6.514, -3.041, 6.85], [0.003, -3.041, 6.85], [0.003, -0.003, 6.85], [1.23, -4.56, 6.673], [1.23, -1.522, 6.673], [7.742, -4.56, 6.673], [7.742, -7.598, 6.673], [5.287, -4.56, 6.669], [5.287, -1.522, 6.669], [11.799, -4.56, 6.669], [11.799, -7.598, 6.669], [3.258, -6.079, 8.052], [3.258, -3.04, 8.052], [9.77, -6.079, 8.052], [9.77, -3.04, 8.052], [6.512, -6.077, 8.766], [6.512, -3.039, 8.766], [0.001, -3.039, 8.766], [0.001, -0.0, 8.766], [6.511, -4.557, 10.04], [6.511, -1.519, 10.04], [0.0, -1.519, 10.04], [0.0, -4.557, 10.04], [3.256, -6.076, 10.04], [3.256, -3.038, 10.04], [9.767, -6.076, 10.04], [9.767, -3.038, 10.04], [4.54, -4.557, 10.04], [4.54, -1.519, 10.04], [11.052, -4.557, 10.04], [11.052, -7.596, 10.04], [1.971, -4.557, 10.04], [1.971, -1.519, 10.04], [8.483, -4.557, 10.04], [8.483, -7.596, 10.04], [6.509, -6.078, 11.342], [6.51, -3.04, 11.336], [-0.002, -3.039, 11.341], [-0.004, -0.002, 11.338], [3.256, -6.083, 12.06], [3.255, -3.042, 12.059], [9.774, -6.082, 12.063], [9.773, -3.042, 12.06], [3.257, -4.562, 13.418], [3.258, -1.527, 13.42], [9.768, -4.558, 13.424], [9.768, -7.605, 13.422], [6.512, -6.083, 13.249], [6.513, -3.044, 13.239], [0.004, -3.043, 13.248], [-0.0, -0.004, 13.241], [1.238, -4.564, 13.439], [1.236, -1.521, 13.459], [7.746, -4.562, 13.445], [7.746, -7.603, 13.448], [5.28, -4.562, 13.453], [5.279, -1.528, 13.45], [11.792, -4.563, 13.456], [11.794, -7.6, 13.466], [3.26, -6.083, 14.614], [3.262, -3.047, 14.615], [9.761, -6.082, 14.613], [9.758, -3.044, 14.62], [15.606, -9.512, 17.367], [13.745, -12.58, 17.454], [11.866, -9.544, 17.446], [19.32, -9.532, 17.434], [17.443, -12.554, 17.341], [23.031, -15.581, 17.385], [21.206, -12.566, 17.387], [15.616, -11.648, 20.053], [13.73, -8.612, 20.076], [11.883, -11.652, 20.085], [19.313, -11.642, 20.044], [17.457, -14.673, 20.05], [23.022, -11.65, 20.068], [21.157, -14.679, 20.071], [15.59, -13.89, 23.054], [13.73, -10.851, 23.054], [11.869, -7.813, 23.054], [19.311, -13.89, 23.054], [17.45, -10.851, 23.054], [23.032, -13.89, 23.054], [21.171, -10.851, 23.054], [15.59, -9.839, 25.914], [13.73, -12.877, 25.914], [11.869, -9.839, 25.914], [19.311, -9.839, 25.914], [17.45, -12.877, 25.914], [23.032, -15.915, 25.914], [21.171, -12.877, 25.914]]}, "structure_relaxed_by_DFT": {"cell_angstrom": [[0.0, -6.076, 0.0], [13.023, -3.038, 0.0], [0.0, 0.0, 31.414]], "elements": ["F", "F", "F", "F", "Mg", "Mg", "Mg", "Mg", "Mg", "Mg", "Mg", "Mg", "F", "F", "F", "F", "F", "F", "F", "F", "F", "F", "F", "F", "F", "F", "F", "F", "Mg", "Mg", "Mg", "Mg", "Mg", "Mg", "Mg", "Mg", "F", "F", "F", "F", "F", "F", "F", "F", "F", "F", "F", "F", "F", "F", "F", "F", "Mg", "Mg", "Mg", "Mg", "Mg", "Mg", "Mg", "Mg", "F", "F", "F", "F", "F", "F", "F", "F", "F", "F", "F", "F", "Pb", "Pb", "Pb", "Pb", "Pb", "Pb", "Pb", "Pb", "Pb", "Pb", "Pb", "Pb", "Pb", "Pb", "Pb", "Pb", "Pb", "Pb", "Pb", "Pb", "Pb", "Pb", "Pb", "Pb", "Pb", "Pb", "Pb", "Pb"], "positions_angstrom": [[3.257, -6.081, 5.5], [3.257, -3.042, 5.5], [9.768, -6.081, 5.5], [9.768, -3.042, 5.5], [3.258, -4.561, 6.635], [3.258, -1.523, 6.635], [9.77, -4.561, 6.635], [9.77, -7.6, 6.635], [6.514, -6.079, 6.85], [6.514, -3.041, 6.85], [0.003, -3.041, 6.85], [0.003, -0.003, 6.85], [1.23, -4.56, 6.673], [1.23, -1.522, 6.673], [7.742, -4.56, 6.673], [7.742, -7.598, 6.673], [5.287, -4.56, 6.669], [5.287, -1.522, 6.669], [11.799, -4.56, 6.669], [11.799, -7.598, 6.669], [3.258, -6.079, 8.052], [3.258, -3.04, 8.052], [9.77, -6.079, 8.052], [9.77, -3.04, 8.052], [6.512, -6.077, 8.766], [6.512, -3.039, 8.766], [0.001, -3.039, 8.766], [0.001, -0.0, 8.766], [6.511, -4.557, 10.04], [6.511, -1.519, 10.04], [0.0, -1.519, 10.04], [0.0, -4.557, 10.04], [3.256, -6.076, 10.04], [3.256, -3.038, 10.04], [9.767, -6.076, 10.04], [9.767, -3.038, 10.04], [4.54, -4.557, 10.04], [4.54, -1.519, 10.04], [11.052, -4.557, 10.04], [11.052, -7.596, 10.04], [1.971, -4.557, 10.04], [1.971, -1.519, 10.04], [8.483, -4.557, 10.04], [8.483, -7.596, 10.04], [6.51, -6.076, 11.328], [6.511, -3.039, 11.322], [0.002, -3.038, 11.328], [-0.002, -0.0, 11.325], [3.258, -6.078, 12.018], [3.256, -3.04, 12.017], [9.77, -6.076, 12.019], [9.77, -3.041, 12.017], [3.256, -4.557, 13.385], [3.26, -1.522, 13.383], [9.769, -4.552, 13.39], [9.768, -7.601, 13.379], [6.511, -6.078, 13.278], [6.516, -3.039, 13.261], [0.006, -3.039, 13.275], [-0.003, -0.001, 13.269], [1.244, -4.564, 13.385], [1.243, -1.515, 13.393], [7.754, -4.558, 13.388], [7.755, -7.598, 13.383], [5.272, -4.554, 13.393], [5.272, -1.526, 13.387], [11.783, -4.561, 13.393], [11.784, -7.594, 13.393], [3.267, -6.078, 14.555], [3.247, -3.038, 14.558], [9.76, -6.08, 14.552], [9.768, -3.034, 14.562], [15.475, -9.569, 17.189], [13.644, -12.658, 17.137], [11.804, -9.613, 17.154], [19.265, -9.633, 17.134], [17.342, -12.63, 17.173], [22.917, -15.672, 17.215], [21.088, -12.619, 17.148], [15.608, -11.671, 19.867], [13.701, -8.593, 19.84], [11.915, -11.651, 19.83], [19.32, -11.636, 19.817], [17.484, -14.711, 19.836], [23.048, -11.693, 19.866], [21.147, -14.678, 19.859], [15.642, -13.821, 22.693], [13.782, -10.783, 22.693], [11.921, -7.745, 22.693], [19.363, -13.821, 22.693], [17.503, -10.783, 22.693], [23.084, -13.821, 22.693], [21.223, -10.783, 22.693], [15.642, -9.77, 25.553], [13.782, -12.809, 25.553], [11.922, -9.77, 25.553], [19.363, -9.77, 25.553], [17.503, -12.809, 25.553], [23.084, -15.847, 25.553], [21.224, -12.809, 25.553]]}, "run_times": ["search of a film's placings with PET-MAD (100 atoms): 44 s on 16 vCPUs (Intel Xeon).", "r²SCAN+rVV10 relaxation of a slab, 5 runs (28 to 100 atoms): 30 to 155 s each on 16 vCPUs (AMD EPYC, Intel Xeon).", "r²SCAN+rVV10 levels of a slab (100 atoms): 40 s on 16 vCPUs (AMD EPYC)."]}